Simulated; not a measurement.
{"formula": "CaIr2Al2", "space_group": "P4/mbm", "property": "plasma frequency and Fermi velocity", "method": {"name": "r²SCAN", "program": "The DFT code and BoltzTraP2 26.3.1", "known_error": "In our tests on 28 metals, its plasma frequencies missed the measured ones by 13% in the median and were mostly too high, most of all in the magnets Fe and FeSn, at 1.7 and 2.6 times the measured."}, "notes": ["BoltzTraP2 interpolated the bands from 330 irreducible k-points. The sums over the Fermi surface are at 300 K, without spin–orbit coupling. The plasma frequency is Drude's, unscreened. All electrons are taken to have one mean free path λ, which isn't calculated. Correlations that make electrons heavier are left out."], "caution": "The crystal's structure or ground state is in some doubt; see the notes after the results.", "values": {"plasma_frequency_eV": 4.74, "rms_fermi_velocity_1e5_m_per_s": 7.46, "resistivity_times_mean_free_path_1e-16_ohm_m2": 16.8, "lowest_plasma_frequency_eV": 4.65, "highest_plasma_frequency_eV": 4.91, "resistivity_times_mean_free_path_along_best_axis_1e-16_ohm_m2": 14.4, "resistivity_times_mean_free_path_along_worst_axis_1e-16_ohm_m2": 18.4}, "structure": {"cell": {"a": 7.496, "c": 2.881}, "sites": [["Ca", "2a", 0, 0, 0], ["Ir", "4g", 0.1517, 0.6517, 0], ["Al", "4h", 0.3602, 0.8602, 0.5]], "relaxed_in": "r²SCAN", "starting_structure": "a calculated one from the Alexandria database"}, "ground_state": {"method": "r²SCAN", "program": "dft", "energy_above_hull_meV_per_atom": 66, "magnetic_order": "none"}, "notes_on_the_results": {"notes": ["The plasma frequency is 4.65 eV in the ab plane and 4.91 along c, with a root mean square of 4.74. On their own k-mesh, these sums have 0.25 states per eV and atom at the Fermi level.", "The resistivity times λ is 18.4 × 10⁻¹⁶ Ω m² in the ab plane and 14.4 along c, with a harmonic mean of 16.8.", "The remaining notes are on the crystal's structure and ground state.", "Another structure of this formula, one from OQMD in space group P4/nmm, lies 34 meV per atom below the crystal."]}, "run_times": {"this_property": ["r²SCAN single point with band energies (10 atoms, 288 k-points, bands at 60 k-points): 23 s on 4 vCPUs (Intel Xeon).", "r²SCAN single point with band energies, 4 runs (10 atoms, 288 k-points): from 10 s (bands at 320 k-points) to 20 s (bands at 330 k-points) on 16 vCPUs (Intel Xeon), summing to 67 s.", "BoltzTraP2, band interpolation and Boltzmann transport, 3 runs (10 atoms, 6 bands): from 6 s (140 irreducible k-points) to 10 s (330 irreducible k-points) on 4 vCPUs (AMD EPYC), summing to 25 s.", "Together these used 21 vCPU-minutes."]}}